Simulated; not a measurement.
{"formula": "ZnPdPt2O6", "space_group": "Cmmm", "property": "large polarons", "method": {"name": "r²SCAN, by Fröhlich's model and Feynman's solution of it, from the band masses, the Born charges and the vibrations at Γ", "program": "dft", "known_error": "In our tests on six simple semiconductors and halides, the electrons' coupling lay within 20% of the value that follows from measurements in five (listed by Devreese, arXiv:cond-mat/0004497) and was half of it in CuCl (whose measured phonon we took from memory), and holes, edges of d or f bands and compounds of Pb, Bi or Po weren't tested."}, "notes": ["Spin–orbit coupling is left out. Where an edge is made of the levels of Pt, other than s levels, it can change that carrier's mass severalfold, and the other values change with the mass.", "Masses are in electron masses, at the polar phonons' energy from each band edge, and α is the Fröhlich coupling. The model leaves out short-range forces, which can trap a carrier whatever its α.", "Here k is in the reciprocal vectors of the cell that is given.", "The remaining notes are on the crystal's structure and ground state.", "The gap of an oxide of Zn, Cd, In or tetravalent Sn in r²SCAN is often half the real one."], "caution": "Some of these results are doubtful; see the notes after them.", "structure": {"cell": {"a": 7.097, "b": 9.95, "c": 3.156}, "sites": [["Zn", "2a", 0, 0, 0], ["Pd", "2b", 0.5, 0, 0], ["Pt", "4f", 0.25, 0.25, 0.5], ["O", "4j", 0, 0.1494, 0.5], ["O", "8p", 0.2108, 0.3719, 0]], "relaxed_in": "r²SCAN", "starting_structure": "a calculated one, made by putting other elements into a structure from the Materials Project or the Crystallography Open Database and relaxing it with the learned potential PET-OMat"}, "values": {"electron_frohlich_coupling": 1.09, "electron_polaron_binding_meV": 36, "electron_polaron_mass_m_e": 3.0, "hole_frohlich_coupling": 1.22, "hole_polaron_binding_meV": 39, "hole_polaron_mass_m_e": 1.8, "mean_longitudinal_polar_phonon_meV": 33}, "ground_state": {"method": "r²SCAN", "program": "dft", "energy_above_hull_meV_per_atom": 0, "magnetic_order": "none"}, "notes_on_the_results": {"notes": ["ε∞ is 9.06 and ε₀ is 13.6, and 1/ε∞ − 1/ε₀, as a mean over directions, is 0.0371. The longitudinal polar modes that screen most lie between 13 and 88 meV. One mean stands for them only roughly.", "Electrons, at a point near k = (0, 0.56, 0.5): the conductivity mass is 2.5, and α uses ⟨√m⟩² = 1.8. Summed over the polar modes, α is 1.09, and with a mean phonon of 33 meV the length √(ħ/2mω) is 8.1 Å. The polaron is bound by 36.3 meV, and its mass is 3.0. At 0.28 Å⁻¹ from this edge the band is still within 0.04 eV of it, where even the heaviest fitted mass would put it 0.10 eV away. So the band is flatter along that way than the model takes it to be, or has another valley there, and these carriers' values are rough.", "Holes, at the zone-boundary point k = (0, 1, 0.5): the conductivity mass is 1.3, and α uses ⟨√m⟩² = 2.1. Summed over the polar modes, α is 1.22, and with a mean phonon of 32 meV the length √(ħ/2mω) is 7.6 Å. The polaron is bound by 39.2 meV, and its mass is 1.8. With the band's anisotropy, the coupling adds to the polaron's mass, to first order, as α = 1.82 would in a round band. By direction and band, the masses run from about 0.49 to 9.1 or more, so one mass stands for them only roughly.", "Each band within 0.12 eV of an edge is calculated out to 0.4 Å⁻¹ from it, and interpolated smoothly between the calculated directions. The conductivity mass is from the carriers' mean squared speed in those bands, by Boltzmann's weights. Their kT is set to two fifths of the phonons' energy, so that a parabolic band's current would be carried at that energy.", "For the coupling and the range of masses, a band is taken as a parabola in each direction, which understates α and the polaron's mass where it flattens further out. Where it doesn't reach the phonons' energy, the parabola is fitted where it comes nearest to that, and is rough. In the coupling, a split-off band counts by its Boltzmann factor at 300 K, or is left out if it's over 0.04 eV away and flat in some direction. A polaron's mass is the conductivity mass times the factor that Feynman's whole solution gives for the ellipsoid that best fits its band.", "With so narrow a calculated gap, ε∞ and a light band's mass can be far off, and the polarons' values with them."]}, "run_times": {"this_property": ["r²SCAN DFPT Γ-point phonons, permittivity and Born charges with their ground state (10 atoms, 240 k-points, further k-points of its own for the field's response): 52 s on 16 vCPUs (AMD EPYC).", "r²SCAN single point with band energies, 3 runs (10 atoms, 105 k-points): from 5 s (bands at 1 k-point) to 9 s (bands at 99 k-points) on 4 vCPUs (AMD EPYC), summing to 21 s.", "Together these used 15 vCPU-minutes."]}}